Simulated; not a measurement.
{"formula": "W2MnB2", "space_group": "Immm", "property": "optical response and colour of a metal", "method": {"name": "r²SCAN", "program": "dft", "known_error": "In our tests on 21 metals, its reflectance near 633 nm missed the measured one by 4 percentage points in the median, but by 19 to 28 in copper, TiN and AuAl₂, and in an earlier test by 38 in VN."}, "notes": ["The spectrum is that of independent particles, without local fields or spin–orbit coupling. The free electrons' damping isn't calculated, but taken as 0.1 eV. The transitions between bands are smeared by 0.1 eV, and their lifetimes, which would smooth peaks and dips, are left out.", "A reflectance is a flat surface's at normal incidence, and the colour is that of its mirror reflection in daylight. They and ε are means over polarisations. The film is free-standing and has that mean ε, and the sunlight is AM1.5G. The sphere is far smaller than the wavelength, and a value for a range is a mean over photon energy.", "These are the figures of the magnetic order that is given, and can change much with that order. The plasma energy and colour can be far off if the moments are false.", "The lowest plasmon is taken as the first energy at which ε₁ rises through zero with an ε₂ under 2, or under 5 if that zero is sharp.", "The remaining notes are on the crystal's structure and ground state.", "r²SCAN can give a metal moments that are too large, or that the real one lacks, and can choose the wrong order."], "structure": {"cell": {"a": 3.163, "b": 4.692, "c": 7.083}, "sites": [["W", "4i", 0, 0, 0.2957], ["Mn", "2b", 0, 0.5, 0.5], ["B", "4g", 0, 0.3053, 0]], "relaxed_in": "r²SCAN", "starting_structure": "a calculated one from the Alexandria database"}, "values": {"unscreened_plasma_energy_of_free_electrons_eV": 5.03, "least_unscreened_plasma_energy_over_polarisations_eV": 4.77, "polarisation_of_plasmon_and_onset": "along b", "lowest_plasmon_eV": null, "interband_onset_eV": null, "reflectance_percent": {"450 nm": 50, "550 nm": 55, "633 nm": 58, "650 nm": 58}, "permittivity_at_633_nm": {"ε1": 1.2, "ε2": 26}, "interband_ε2": {"0.5 eV": 51, "0.75 eV": 43, "1 eV": 34, "1.25 eV": 29, "1.5 eV": 27, "2 eV": 26, "3 eV": 16, "5 eV": 13}, "colour_CIELAB": {"L*": 79, "a*": 1, "b*": 5, "C*": 6}, "sunlight_absorbed_by_an_opaque_piece_percent": 41, "daylight_through_a_10_nm_film_percent": 20, "width_of_hyperbolic_range_eV": 0.0, "absorption_of_a_small_sphere_in_water_um2_per_um3": {"400 to 700 nm": 13, "700 to 1350 nm": 4.6}, "mean_interband_ε2_from_800_to_2500_nm": 35}, "ground_state": {"method": "r²SCAN", "program": "dft", "energy_above_hull_meV_per_atom": 50, "magnetic_order": "ferromagnetic"}, "notes_on_the_results": {"notes": ["The free electrons' plasma energy is 5.03 eV (4.8 along a, 5.3 along b and 5.0 along c). The plasmon is given for light polarised along b, where the crystal conducts best. That polarisation's ε₁ first rises through zero at 1.61 eV, but with an ε₂ of 26 that is too damped to count as a plasmon. That polarisation has no plasmon up to 24 eV.", "For light polarised along b, the ε₂ of the transitions between bands is already over 1 at 0.3 eV, the lowest energy that is looked at, so no onset is given.", "At 633 nm, by axis, ε is 5.3 + 28i along a, −1.4 + 26i along b and −0.38 + 25i along c. Depending on the polarisation, it reflects 57% along a, 59% along b and 57% along c, a contrast of 2 points.", "The absorption of a small sphere of it in water has no strong, clear peak between 0.5 and 5 eV, but rises to 37 μm² per μm³ by 5 eV. The sphere's plasmon needs ε₁ near −3.5 and a small ε₂.", "From 1.81 eV to 3.26 eV, ε₁ is negative for one polarisation and positive for another, and that is the widest of several such stretches. But to count as hyperbolic it has to be larger in size than ε₂ in both, and no such range is 0.05 eV wide. Within that stretch it comes nearest at 2.40 eV, where ε is 3.2 + 19i along a, −3.1 + 19i along b and 1.3 + 19i along c.", "The remaining notes are on the crystal's structure and ground state.", "The crystal lies 50 meV per atom above another structure of this formula, a measured one (COD 1510759) in space group P4/mbm."]}, "run_times": {"this_property": ["r²SCAN single point with independent-particle optics (5 atoms, 2,048 k-points, 1,024-point k-mesh for the optics, 61 bands, k·p interpolation between the k-points, spin-polarised): 2.2 min on 4 vCPUs (Intel Xeon)."]}}